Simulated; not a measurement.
{"formula": "Na2HgOCl2", "space_group": "Cmcm", "property": "band gap", "method": {"name": "HSE06, without phonons or spin–orbit coupling, but for the values that name the coupling", "program": "dft", "known_error": "In our tests on crystals other than halides to which it gave 4 to 6 eV, HSE06 missed 14 measured band gaps by 0.4 eV on average, nearly always too narrow, and 28 edges of absorption by as much, either way."}, "notes": ["The change that spin–orbit coupling makes to the gap is from HSE06 made self-consistent with it.", "Coordinates of k are in the reciprocal axes of the conventional cell."], "values": {"band_gap_eV": 4.56, "gap_type": "indirect", "valence_top_at": "zone-boundary point k = (0.5, 0.5, 0)", "conduction_bottom_at": "Γ", "least_direct_gap_eV": 4.65, "least_direct_gap_at": "Γ", "band_gap_with_spin_orbit_eV": 4.46, "least_direct_gap_with_spin_orbit_eV": 4.61}, "structure": {"cell": {"a": 13.07, "b": 7.104, "c": 6.065}, "sites": [["Na", "8g", 0.1535, 0.3379, 0.25], ["Hg", "4a", 0, 0, 0], ["O", "4c", 0, 0.1855, 0.25], ["Cl", "8g", 0.1538, 0.7128, 0.25]], "relaxed_in": "r²SCAN+rVV10", "starting_structure": "a calculated one from the Alexandria database"}, "ground_state": {"method": "r²SCAN+rVV10", "program": "dft", "energy_above_hull_meV_per_atom": 89, "band_gap_eV": 3.55, "band_gap_with_spin_orbit_eV": 3.48, "magnetic_order": "none"}, "notes_on_the_results": {"notes": ["The remaining notes are on the crystal's structure and ground state.", "The crystal's relaxation began in space group Cmc2_1 with 12 atoms in the primitive cell, and ended within 0.03 Å of the higher symmetry of space group Cmcm."]}, "run_times": {"this_property": ["HSE06 single point with band energies, 2 runs (12 atoms, 3×3×3 k-mesh): 17 s (bands at 6 k-points) and 22 s (bands at 1 k-point) on 16 vCPUs (Intel Xeon).", "HSE06+SOC single point with band energies (12 atoms, 3×3×3 k-mesh, bands at 1 k-point): 87 s on 16 vCPUs (Intel Xeon).", "Together these used 34 vCPU-minutes."]}}